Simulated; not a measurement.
{"formula": "Y5Ir2Zn", "space_group": "I4/mcm", "property": "orbital make-up of the electronic states", "method": {"name": "r²SCAN, with Löwdin's projections of the states", "program": "our DFT code", "known_error": "In our tests on 61 crystals, our DFT code and VASP agreed within 0.05 eV on a centre and 1 point on a share nine times in ten, but another choice of orbitals often changes a share by 10 to 60% of itself, and typically moves a centre by 0.1 eV, or by 0.3 for an early metal's d and 0.7 for a metal's p."}, "notes": ["Our DFT code projects the states on free atoms' orbitals, made orthogonal by Löwdin's method, and our own script averages over energy, so counts and shares are approximate.", "A shell's centre is the mean energy of the middle 80% of its filled states, over all its element's atoms, and its marks are the means around their 10% and 90% points. Its count includes its share of the bonds, so a formally empty shell has one too.", "In our tests against measurement (in arXiv:1505.05245 and arXiv:2007.11150), r²SCAN put the d states of Zn and Cd 1.6 to 3.2 eV too high.", "Energies are from the Fermi level, and states are counted down to −12 eV, or −17 for Y 4d and Zn 3d. A shell may have gaps between its marks, so its centre is a mean and needn't be a level. Weight in a distant band can pull a mark far out, and the centre too.", "Densities of states are of both spins, and are converged to about 5%, except beside narrow peaks and in dips. Those at the Fermi level are averaged over about 0.1 eV, so beside a steep edge they take in its tail.", "The rest of the states lies in shells that aren't named, such as most elements' outer s, or in no orbital, as between the atoms. Most metals' empty p shells aren't projected on, so their neighbours' counts and shares take in part of that weight.", "The d shell of Y is wide enough to take in part of the neighbours' states, so its weight in the filled states and at the Fermi level can be too high.", "These states are calculated without spin–orbit coupling, which would split Ir 5d."], "values": {"filled_shells": {"Y 4d": {"electrons_per_atom": 2.1, "centre_eV": -2.07, "lower_mark_eV": -4.1, "upper_mark_eV": -0.3}, "Ir 5d": {"electrons_per_atom": 8.1, "centre_eV": -2.79, "lower_mark_eV": -3.6, "upper_mark_eV": -1.7}, "Zn 3d": {"electrons_per_atom": 9.9, "centre_eV": -7.11, "lower_mark_eV": -7.1, "upper_mark_eV": -7.1}}, "states_at_the_fermi_level_per_eV_per_atom": 0.69, "mean_states_per_eV_per_atom_in_ranges_from_the_fermi_level": {"−1.5 to 0 eV": 0.59, "−0.3 to 0 eV": 0.62, "0 to 0.3 eV": 0.95, "0 to 1.5 eV": 1.04}, "shares_at_the_fermi_level_percent": {"Y 4d": 72, "Ir 5d": 8, "the rest": 20}, "states_at_the_fermi_level_per_eV_per_atom_of_its_element": {"Y 4d": 0.79, "Ir 5d": 0.22, "Zn 3d": 0.009}}, "structure": {"cell": {"a": 7.695, "c": 13.34}, "sites": [["Y", "4c", 0, 0, 0], ["Y", "16l", 0.1614, 0.6614, 0.1371], ["Ir", "8h", 0.3608, 0.8608, 0], ["Zn", "4a", 0, 0, 0.25]], "relaxed_in": "r²SCAN", "starting_structure": "a calculated one from the Alexandria database"}, "ground_state": {"method": "r²SCAN", "program": "our DFT code", "energy_above_hull_meV_per_atom": 30, "magnetic_order": "none"}, "notes_on_the_results": {"notes": ["Within 1.5 eV of the Fermi level the density of states, per eV and atom and averaged over about 0.1 eV, is highest (1.30) at +1.20 eV. Within 1.5 eV of the Fermi level it is lowest (0.40) at −0.90 eV."]}, "run_times": {"this_property": ["Our DFT code, r²SCAN single point with density of states (16 atoms, 6×6×6 k-mesh, 10×10×10 k-mesh for the density of states): 93 s on 16 vCPUs (Intel Xeon)."]}}